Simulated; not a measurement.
{"material": "amorphous SiO₂/largely crystalline HfO₂ with an oxide layer of 75% Na and 25% Mo", "family": "dipole layers between amorphous silica and largely crystalline hafnia", "design": {"dopant": "Na", "codopant": "Mo", "share": 25}, "added_cations_1e14_per_cm2": {"Mo": 1.81, "Na": 5.44}, "method": "Learned potentials made this structure. NEP89 quenched the two films, and PET-MAD relaxed them, and then, with every mass set to 25 u, melted the middle of the stack at 5000 K, held it at 3200 K for 4.5 ps, cooled it to 1400 K in 9 ps and then to 100 K, and relaxed it. r²SCAN at 500 eV (PAW, Γ point, dipole correction) then relaxed it for up to 12 steps, towards 0.12 eV/Å. Atoms tagged 0 stayed where the potentials put them, and those tagged 2 moved as one body. The undoped stacks' and crystalline oxides' values were calculated beforehand in the DFT code, with the same PAW files. A threshold shift is the vacuum step of a blank, which is the same stack with a layer of HfO₂, less this stack's.", "check_against_measurements": "This method missed its check: for six elements, differences between mean shifts were 0.32 V off, where 0.25 was allowed and predicting no change gives 0.44. That supports a large change's direction, and not its size. The other quantities are unchecked. No measured shift was compared for Mo. No measured shift was compared for Na.", "limits": "There is no silicon channel, gate metal or fixed charge, and the layer was put at the interface by hand. The potentials have no explicit long-range electrostatics. PET-MAD's energies favour large dipoles more than r²SCAN's do, so it probably exaggerates differences between layers. The slab's free faces can set its gap. The melt's height is fixed by an assumed volume for each oxide, which the added thickness mostly repeats.", "note": "This is one small glass. Its step scatters from glass to glass by 0.6 to 1.2 V, depending on the layer, so only the mean of many is a prediction. A state's shares are as the DFT code divides it among the atoms, and another division would give other shares.", "zero_of_the_shifts": "The blank only adds HfO₂ to HfO₂, which should shift nothing, yet its vacuum step lies 0.26 ± 0.05 V from that of the stack with no layer, for an unknown cause. So the zero of these shifts is unsure by about that much, and those from the blank were mostly more negative than the measured ones.", "threshold_shift_of_all_cells_V": {"mean": -1.388, "standard_error": 0.07, "cells": 127, "mean_from_the_stack_with_no_layer": -1.122}, "r2SCAN": {"vacuum_step_hafnia_less_silica_eV": 0.112, "slab_gap_eV": 2.766, "highest_filled_state_shares": {"O": 0.95, "Si": 0.0, "Hf": 0.04, "Mo": 0.0, "Na": 0.0}, "lowest_empty_state_shares": {"O": 0.36, "Si": 0.0, "Hf": 0.04, "Mo": 0.6, "Na": 0.01}, "threshold_shift_V": -1.403, "largest_force_left_eV_per_angstrom": 0.11, "dopants": {"Mo": {"effective_coordination_number": 4.36, "oxygen_bond_angstrom": 1.806, "share_of_its_oxygens_on_Si": 0.0, "share_of_its_oxygens_on_Hf": 0.78}, "Na": {"effective_coordination_number": 3.97, "oxygen_bond_angstrom": 2.357, "share_of_its_oxygens_on_Si": 0.1, "share_of_its_oxygens_on_Hf": 0.85}}, "Si_O_Si_bridges": 47, "oxygens_on_one_Si": 2, "O_O_bonds": 0}, "structure_from_the_learned_potentials": {"cell_angstrom": [10.5, 10.5, 29.0], "elements": "O Si O Si O O O Si Si Si Si O O O O O O O Si O O O O O O O O Si Si O O O Si Si Si Si O O O O O Si O Si Si O O Si O O O Si Si Si O O Si O O O O O O O O O O Si Si O O Si O O O Hf Hf O O O O Hf Hf O O Hf O O O Hf Hf O Hf O O O O O O Hf Hf Hf O Hf Hf O O O O O O O O O Hf Hf Hf O O O O Hf Hf O O O Hf O O Hf O Hf Hf O Hf O O O O Hf O O O O O Mo Mo Na Na O O Na Na O O Na O Na O O O", "tags": "00011100100010000111001100100010110000110000111000011111110011111011111012211122112222122111112111222211121111111112222122222211112121212212222211111111111111111", "positions_angstrom": [[5.39, 8.342, 5.966], [2.246, 3.444, 6.05], [2.34, 6.485, 8.034], [3.531, 9.001, 11.0], [9.048, 5.294, 10.785], [6.342, 9.243, 12.879], [1.194, 2.421, 5.333], [0.856, 8.887, 6.549], [7.686, 4.638, 10.208], [4.861, 2.137, 6.665], [2.404, 6.354, 6.405], [0.125, 1.775, 7.658], [9.812, 9.354, 10.621], [1.341, 10.381, 6.111], [5.27, 7.155, 8.282], [6.27, 3.005, 6.677], [5.158, 4.375, 8.525], [3.096, 3.886, 9.881], [1.964, 1.259, 11.23], [5.596, 6.662, 13.068], [3.773, 2.955, 5.758], [7.704, 4.504, 8.56], [8.816, 10.19, 12.888], [3.816, 5.08, 12.044], [3.962, 6.274, 6.036], [1.108, 8.76, 8.146], [2.472, 8.068, 10.242], [6.443, 4.4, 7.529], [5.823, 9.786, 6.58], [7.312, 9.922, 5.991], [7.489, 10.449, 10.63], [1.628, 7.661, 5.81], [5.442, 5.311, 12.169], [6.349, 2.68, 11.745], [0.986, 2.712, 8.638], [5.941, 8.342, 9.138], [6.418, 5.698, 6.537], [5.719, 9.681, 8.209], [3.053, 0.049, 11.078], [0.75, 9.044, 13.176], [4.353, 1.982, 8.216], [0.433, 1.247, 6.154], [5.031, 0.62, 6.106], [8.786, 10.09, 6.544], [10.278, 9.876, 12.165], [5.022, 8.666, 10.437], [3.686, 8.527, 12.557], [1.553, 7.498, 9.048], [9.752, 8.802, 6.281], [9.444, 0.815, 5.692], [1.853, 4.984, 5.715], [2.669, 4.1, 11.424], [0.089, 5.159, 10.311], [5.124, 8.231, 13.336], [0.601, 0.776, 11.955], [2.53, 2.581, 12.032], [7.315, 10.396, 12.249], [5.159, 2.55, 10.638], [0.121, 3.906, 9.285], [8.699, 10.322, 8.159], [7.554, 8.226, 9.414], [6.374, 5.475, 10.811], [5.969, 3.89, 12.787], [0.374, 6.615, 9.679], [1.584, 1.705, 9.737], [2.088, 3.343, 7.649], [1.218, 4.855, 11.472], [8.483, 9.595, 9.639], [4.433, 3.168, 9.311], [7.635, 3.15, 10.875], [6.644, 1.34, 12.602], [5.295, 6.881, 6.68], [6.065, 9.248, 17.992], [7.751, 0.486, 23.663], [7.423, 9.236, 21.85], [4.875, 5.622, 19.508], [7.404, 0.436, 18.449], [3.601, 7.294, 19.24], [10.192, 0.491, 23.612], [4.894, 9.242, 21.654], [3.318, 9.324, 17.793], [7.291, 2.773, 16.6], [1.06, 3.986, 22.139], [2.5, 3.984, 23.665], [4.941, 7.49, 23.612], [8.896, 5.736, 23.239], [0.358, 3.985, 19.92], [7.751, 3.986, 23.667], [2.173, 2.236, 21.851], [10.015, 2.119, 19.502], [7.346, 7.491, 18.333], [6.991, 4.706, 15.572], [2.282, 9.257, 14.651], [6.057, 0.432, 20.013], [2.501, 0.485, 23.665], [5.926, 2.008, 17.928], [8.552, 9.241, 18.023], [0.854, 0.427, 19.964], [7.423, 2.237, 21.852], [3.645, 5.735, 23.24], [3.646, 9.234, 23.239], [6.31, 3.987, 22.14], [1.024, 5.921, 17.877], [10.225, 5.877, 19.445], [9.916, 9.191, 19.588], [2.173, 9.236, 21.85], [3.537, 0.674, 19.479], [5.919, 6.044, 17.922], [1.349, 10.456, 15.819], [8.832, 7.427, 19.774], [8.828, 0.417, 19.887], [6.057, 3.975, 20.085], [3.296, 1.696, 17.003], [3.723, 4.003, 19.052], [4.789, 2.355, 19.521], [1.06, 0.486, 22.139], [8.897, 2.236, 23.24], [10.192, 3.991, 23.609], [10.146, 2.243, 21.655], [0.892, 7.518, 19.963], [7.751, 7.486, 23.664], [1.061, 7.486, 22.137], [8.896, 9.236, 23.239], [2.5, 7.484, 23.663], [10.145, 9.245, 21.653], [10.144, 5.745, 21.654], [4.644, 9.241, 19.411], [0.717, 9.19, 18.018], [0.69, 1.952, 17.902], [2.048, 7.657, 17.946], [2.173, 5.734, 21.85], [1.982, 0.384, 18.111], [6.31, 7.486, 22.139], [6.068, 7.56, 20.02], [6.31, 0.485, 22.138], [8.754, 5.711, 17.974], [7.423, 5.735, 21.853], [10.192, 7.491, 23.61], [2.701, 3.466, 14.953], [3.646, 2.235, 23.241], [4.895, 2.242, 21.656], [4.941, 3.99, 23.612], [4.942, 0.487, 23.611], [4.894, 5.744, 21.655], [5.432, 2.458, 15.357], [3.706, 2.073, 15.324], [8.551, 5.523, 16.065], [10.377, 1.815, 15.828], [5.49, 6.448, 15.75], [9.14, 3.708, 16.24], [9.728, 5.986, 14.892], [1.434, 5.612, 15.049], [1.858, 3.847, 17.946], [4.633, 8.455, 14.83], [8.351, 2.406, 18.408], [9.65, 9.124, 16.03], [7.77, 0.91, 16.294], [5.936, 10.024, 15.761], [2.073, 7.682, 15.847], [3.505, 0.579, 14.328], [7.724, 7.232, 16.237]]}, "structure_after_r2SCAN": {"cell_angstrom": [10.5, 10.5, 29.0], "elements": "O Si O Si O O O Si Si Si Si O O O O O O O Si O O O O O O O O Si Si O O O Si Si Si Si O O O O O Si O Si Si O O Si O O O Si Si Si O O Si O O O O O O O O O O Si Si O O Si O O O Hf Hf O O O O Hf Hf O O Hf O O O Hf Hf O Hf O O O O O O Hf Hf Hf O Hf Hf O O O O O O O O O Hf Hf Hf O O O O Hf Hf O O O Hf O O Hf O Hf Hf O Hf O O O O Hf O O O O O Mo Mo Na Na O O Na Na O O Na O Na O O O", "tags": "00011100100010000111001100100010110000110000111000011111110011111011111012211122112222122111112111222211121111111112222122222211112121212212222211111111111111111", "positions_angstrom": [[5.39, 8.342, 5.966], [2.246, 3.444, 6.05], [2.34, 6.485, 8.034], [3.535, 9.006, 10.964], [9.05, 5.292, 10.782], [6.286, 9.248, 12.888], [1.194, 2.421, 5.333], [0.856, 8.887, 6.549], [7.693, 4.634, 10.206], [4.861, 2.137, 6.665], [2.404, 6.354, 6.405], [0.125, 1.775, 7.658], [9.793, 9.341, 10.559], [1.341, 10.381, 6.111], [5.27, 7.155, 8.282], [6.27, 3.005, 6.677], [5.158, 4.375, 8.525], [3.092, 3.873, 9.875], [1.959, 1.232, 11.219], [5.579, 6.659, 13.02], [3.773, 2.955, 5.758], [7.704, 4.504, 8.56], [8.807, 10.154, 12.849], [3.821, 5.057, 12.024], [3.962, 6.274, 6.036], [1.108, 8.76, 8.146], [2.489, 8.065, 10.209], [6.443, 4.4, 7.529], [5.823, 9.786, 6.58], [7.312, 9.922, 5.991], [7.454, 10.414, 10.626], [1.628, 7.661, 5.81], [5.444, 5.3, 12.136], [6.361, 2.666, 11.72], [0.986, 2.712, 8.638], [5.941, 8.342, 9.138], [6.418, 5.698, 6.537], [5.719, 9.681, 8.209], [3.069, 0.051, 11.012], [0.699, 8.891, 13.009], [4.353, 1.982, 8.216], [0.433, 1.247, 6.154], [5.031, 0.62, 6.106], [8.786, 10.09, 6.544], [10.257, 9.824, 12.1], [5.032, 8.669, 10.428], [3.658, 8.494, 12.494], [1.553, 7.498, 9.048], [9.752, 8.802, 6.281], [9.444, 0.815, 5.692], [1.853, 4.984, 5.715], [2.666, 4.082, 11.422], [0.091, 5.156, 10.318], [5.076, 8.208, 13.307], [0.602, 0.72, 11.93], [2.532, 2.556, 12.008], [7.292, 10.372, 12.254], [5.165, 2.526, 10.62], [0.121, 3.906, 9.285], [8.699, 10.322, 8.159], [7.552, 8.213, 9.38], [6.381, 5.477, 10.783], [5.979, 3.885, 12.733], [0.38, 6.608, 9.676], [1.572, 1.699, 9.731], [2.088, 3.343, 7.649], [1.217, 4.836, 11.469], [8.457, 9.588, 9.626], [4.434, 3.165, 9.314], [7.644, 3.136, 10.846], [6.659, 1.335, 12.579], [5.295, 6.881, 6.68], [5.775, 9.011, 17.681], [7.438, 0.207, 23.326], [7.11, 8.957, 21.513], [4.57, 5.341, 19.186], [7.119, 0.19, 18.133], [3.298, 6.995, 18.934], [9.878, 0.212, 23.276], [4.581, 8.963, 21.317], [3.022, 9.05, 17.485], [6.979, 2.59, 16.344], [0.747, 3.707, 21.802], [2.187, 3.706, 23.328], [4.628, 7.212, 23.275], [8.583, 5.457, 22.902], [0.068, 3.711, 19.574], [7.438, 3.707, 23.33], [1.86, 1.957, 21.514], [9.712, 1.856, 19.178], [7.044, 7.237, 18.014], [6.676, 4.497, 15.297], [2.174, 9.032, 14.519], [5.752, 0.168, 19.682], [2.188, 0.206, 23.328], [5.608, 1.708, 17.596], [8.26, 8.998, 17.686], [0.549, 0.151, 19.626], [7.11, 1.958, 21.515], [3.332, 5.456, 22.903], [3.333, 8.955, 22.902], [5.997, 3.708, 21.803], [0.705, 5.652, 17.514], [9.917, 5.597, 19.104], [9.612, 8.926, 19.253], [1.86, 8.957, 21.514], [3.238, 0.41, 19.142], [5.624, 5.783, 17.608], [1.154, 10.215, 15.613], [8.534, 7.166, 19.44], [8.526, 0.157, 19.563], [5.751, 3.693, 19.738], [2.975, 1.544, 16.732], [3.405, 3.742, 18.722], [4.471, 2.093, 19.195], [0.746, 0.207, 21.802], [8.584, 1.958, 22.904], [9.878, 3.712, 23.272], [9.832, 1.964, 21.318], [0.59, 7.233, 19.621], [7.438, 7.207, 23.327], [0.748, 7.207, 21.8], [8.583, 8.957, 22.902], [2.187, 7.206, 23.326], [9.832, 8.966, 21.316], [9.831, 5.466, 21.317], [4.36, 8.994, 19.096], [0.418, 8.901, 17.69], [0.344, 1.658, 17.556], [1.754, 7.37, 17.685], [1.86, 5.456, 21.513], [1.664, 0.115, 17.787], [5.997, 7.207, 21.802], [5.766, 7.301, 19.685], [5.997, 0.206, 21.801], [8.444, 5.442, 17.654], [7.11, 5.456, 21.516], [9.879, 7.212, 23.273], [2.377, 3.392, 14.723], [3.333, 1.956, 22.904], [4.582, 1.963, 21.319], [4.628, 3.711, 23.275], [4.628, 0.209, 23.274], [4.581, 5.466, 21.318], [5.095, 2.349, 15.098], [3.371, 1.983, 15.071], [8.261, 5.283, 15.736], [9.894, 1.416, 15.538], [5.158, 6.242, 15.521], [8.847, 3.481, 15.917], [9.408, 5.761, 14.524], [1.068, 5.36, 14.958], [1.539, 3.559, 17.583], [4.48, 8.378, 14.766], [8.033, 2.184, 18.127], [9.4, 8.661, 15.723], [7.476, 0.75, 15.96], [5.449, 10.146, 15.654], [1.867, 7.402, 15.576], [3.228, 0.468, 14.098], [7.457, 6.994, 15.926]]}, "run_times": ["melt and quench of 2 cells with the learned potential PET-MAD, 64 runs (161 atoms): 1,928 to 7,036 s each on 4 vCPUs (AMD EPYC, Intel Xeon).", "r²SCAN relaxation, 127 runs (161 atoms): 103 to 718 s each on 16 vCPUs (AMD EPYC, Intel Xeon).", "HSE06 single point, 4 runs (161 atoms): 745 to 790 s each on 16 vCPUs (AMD EPYC, Intel Xeon)."]}